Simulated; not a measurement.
{"formula": "La4Pt2In", "space_group": "Pbam", "property": "Bader charges", "method": {"name": "r²SCAN, with Bader's analysis of the density", "program": "our DFT code", "known_error": "In our tests on over 100 crystals, our DFT code's and VASP's mean charges of an element differed by 0.01 e in the median, and by about 0.3 e at most, in perchlorates, where our DFT code's match a calculation with all the electrons."}, "notes": ["Sites are numbered by element in the order of the structure's list, and are given only where an element's atoms differ by 0.05 e or more.", "A Bader charge is not an oxidation state: in a salt it's usually smaller, and in an alloy it also counts how the atoms share the space.", "Our own script averages the atoms' charges, and gives any maximum of the density on a bond between two like atoms of a non-metal or metalloid to those atoms.", "The values leave out spin–orbit coupling."], "caution": "Some of these results are doubtful; see the notes after them.", "structure": {"cell": {"a": 7.518, "b": 10.917, "c": 4.965}, "sites": [["La", "4g", 0.2406, 0.4276, 0], ["La", "4h", 0.1205, 0.6895, 0.5], ["Pt", "4g", 0.1058, 0.1785, 0], ["In", "2b", 0, 0, 0.5]], "relaxed_in": "r²SCAN", "starting_structure": "a calculated one from the Alexandria database"}, "values": {"mean_charges_e": null}, "ground_state": {"method": "r²SCAN", "program": "our DFT code", "energy_above_hull_meV_per_atom": 100, "magnetic_order": "ferromagnetic"}, "notes_on_the_results": {"notes": ["A run for this analysis departs from the ground state's: a moment differs by 0.85 μB. So one of the two isn't converged, or they are in different states. For that reason its figures, which follow, don't count as the crystal's values.", "Bader charges, in e, as each element's mean: La +1.10, Pt −1.78 and In −0.86.", "Where an element's atoms differ, their charges by site are: La1 +1.08 and La2 +1.13.", "The atoms' regions have mean volumes, in Å³, of: La 27.6, Pt 31.3 and In 30.8.", "The remaining notes are on the crystal's structure and ground state.", "DFT often gives a metal weak moments that the real one lacks, so this one's may not be real."]}, "run_times": {"this_property": ["Our DFT code, r²SCAN single point with Bader charges, 2 runs (14 atoms, 240 k-points, spin-polarised): 2.3 to 4.4 min each on 16 vCPUs (Intel Xeon)."]}}